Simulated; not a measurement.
{"formula": "SrNiAs2", "space_group": "Cmcm", "property": "orbital make-up of the electronic states", "method": {"name": "r²SCAN, with Löwdin's projections of the states", "program": "our DFT code", "known_error": "In our tests on 61 crystals, our DFT code and VASP agreed within 0.05 eV on a centre and 1 point on a share nine times in ten, but another choice of orbitals often changes a share by 10 to 60% of itself, and typically moves a centre by 0.1 eV, or by 0.3 for an early metal's d and 0.7 for a metal's p."}, "notes": ["Our DFT code projects the states on free atoms' orbitals, made orthogonal by Löwdin's method, and our own script averages over energy, so counts and shares are approximate.", "A shell's centre is the mean energy of the middle 80% of its filled states, over all its element's atoms, and its marks are the means around their 10% and 90% points. Its count includes its share of the bonds, so a formally empty shell has one too.", "Energies are from the Fermi level, and states are counted down to −12 eV, or −17 for As 4s and As 4p. A shell may have gaps between its marks, so its centre is a mean and needn't be a level. Weight in a distant band can pull a mark far out, and the centre too.", "Densities of states are of both spins, and are converged to about 5%, except beside narrow peaks and in dips. Those at the Fermi level are averaged over about 0.1 eV, so beside a steep edge they take in its tail.", "The rest of the states lies in shells that aren't named, such as most elements' outer s, or in no orbital, as between the atoms. Most metals' empty p shells aren't projected on, so their neighbours' counts and shares take in part of that weight.", "The empty d shell of Sr is projected on for the shares, and not for the counts.", "The d shell of Sr is wide enough to take in part of the neighbours' states, so its weight at the Fermi level can be too high."], "structure": {"cell": {"a": 4.42, "b": 16.346, "c": 4.425}, "sites": [["Sr", "4c", 0, 0.1054, 0.25], ["Ni", "4c", 0, 0.312, 0.25], ["As", "4c", 0, 0.4567, 0.25], ["As", "4c", 0, 0.7492, 0.25]], "relaxed_in": "r²SCAN", "starting_structure": "a calculated one, made by putting other elements into a structure from the Materials Project or the Crystallography Open Database and relaxing it with the learned potential PET-OMat"}, "values": {"filled_shells": {"Ni 3d": {"electrons_per_atom": 8.9, "centre_eV": -2.07, "lower_mark_eV": -3.7, "upper_mark_eV": -0.9}, "As 4s": {"electrons_per_atom": 1.8, "centre_eV": -11.24, "lower_mark_eV": -12.9, "upper_mark_eV": -6.0}, "As 4p": {"electrons_per_atom": 3.9, "centre_eV": -3.47, "lower_mark_eV": -6.1, "upper_mark_eV": -0.9}}, "states_at_the_fermi_level_per_eV_per_atom": 0.33, "mean_states_per_eV_per_atom_in_ranges_from_the_fermi_level": {"−1.5 to 0 eV": 0.67, "−0.3 to 0 eV": 0.43, "0 to 0.3 eV": 0.27, "0 to 1.5 eV": 0.34}, "shares_at_the_fermi_level_percent": {"As 4p": 43, "Ni 3d": 36, "Sr 4d": 10, "As 4s": 5, "the rest": 6}, "states_at_the_fermi_level_per_eV_per_atom_of_its_element": {"Sr 4d": 0.14, "Ni 3d": 0.48, "As 4s": 0.031, "As 4p": 0.29}}, "ground_state": {"method": "r²SCAN", "program": "our DFT code", "energy_above_hull_meV_per_atom": 0, "magnetic_order": "none"}, "notes_on_the_results": {"notes": ["Within 1.5 eV of the Fermi level the density of states, per eV and atom and averaged over about 0.1 eV, is highest (1.16) at the lower end of that range. Within 1.5 eV of the Fermi level it is lowest (0.26) at +0.15 eV."]}, "run_times": {"this_property": ["Our DFT code, r²SCAN single point with density of states, 2 runs (8 atoms, 8×8×8 k-mesh, 3,840-point k-mesh for the density of states): 36 to 38 s each on 16 vCPUs (AMD EPYC).", "Of these, the runs added for the analysis of the shells (methods run: r²SCAN) used 10 vCPU-minutes.", "Of these, the runs added for the analysis of the Fermi level (methods run: r²SCAN) used 9.6 vCPU-minutes.", "A calculation may also rest on runs that weren't added for it."]}}